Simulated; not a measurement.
{"formula": "MnBi", "space_group": "P6_3/mmc", "property": "surface energy and work function", "of": {"face": "(1 0 -1 0)", "termination": "Bi, with 2 Mn at 1.24 Å beneath it as cut"}, "method": {"name": "r²SCAN on a slab", "program": "dft", "known_error": "In our r²SCAN tests on four faces of Fe and Ni, work functions were 0.25 to 1.0 eV too low, and Fe's mean surface energy matched measurement; other magnets' are untested."}, "notes": ["The slab was started in the crystal's magnetic order, and no other was tried at the face.", "The surface stress is rough: in our test on one face of a metal, it went from 0.8 to 1.9 N/m with the mesh and the thickness.", "The moments are sizes, for each element's outermost atoms, however deep those lie. Each is within a sphere whose radius is about 0.4 of its atom's shortest bond, so a change in that bond at the face changes the value by that alone.", "The cut breaks 15.3 Mn–Bi (2.91 Å) bonds per nm², for the two new faces together.", "The slab is bare and stoichiometric. A learned potential (PET-OMat) chose its cut and starting positions, from which r²SCAN relaxed it. A reconstruction may have been missed, and no other thickness was tried.", "The values leave out spin–orbit coupling.", "The remaining notes are on the crystal's structure and ground state.", "r²SCAN can give a metal moments that are too large, or that the real one lacks, and can choose the wrong order.", "r²SCAN's large moments on Mn made several metals' volumes over 5% too large in our tests."], "values": {"surface_energy_J_per_m2": 0.63, "work_function_eV": 4.36, "tensile_surface_stress_averaged_over_directions_N_per_m": 0.7, "outer_atoms_move_out_from_slab_middle_A": {"Bi": -0.01}, "moment_within_spheres_of_topmost_atoms_μB": {"Mn": 4.2}, "their_moment_within_spheres_in_the_crystal_μB": {"Mn": 4.13}}, "structure": {"cell": {"a": 4.305, "c": 6.062}, "sites": [["Mn", "2a", 0, 0, 0], ["Bi", "2c", "1/3", "2/3", 0.25]], "relaxed_in": "r²SCAN", "starting_structure": "a measured one from the Crystallography Open Database", "slab": {"atoms": 12, "thickness_A": 11.2, "surface_cell": {"a": 4.3, "b": 6.06, "gamma": 90.0}}}, "ground_state": {"method": "r²SCAN", "program": "dft", "energy_above_hull_meV_per_atom": 0, "magnetic_order": "ferromagnetic"}, "run_times": {"this_property": ["The learned potential PET-OMat, first guess at the structure, which DFT may not use (4 atoms): 9 s on 4 vCPUs (AMD EPYC).", "The learned potential PET-OMat, screening and relaxations of candidate slabs, 3 runs (at most 96 atoms): from 25 s (1 face) to 1.9 min (13 faces) on 16 vCPUs, summing to 2.7 min.", "r²SCAN relaxation in a fixed cell, 4 runs (spin-polarised, cell with vacuum): from 27 s (12 atoms, 54 k-points, 4 steps) to 3.0 min (24 atoms, 45 k-points, 4 steps) on 16 vCPUs (Intel Xeon), summing to 7.5 min.", "r²SCAN single point, 5 runs (spin-polarised): from 26 s (12 atoms, 117 k-points, cell with vacuum) to 3.1 min (24 atoms, 64 k-points, cell with vacuum) on 16 vCPUs, summing to 8.3 min.", "r²SCAN single point, 2 runs (4 atoms, spin-polarised): 84 s (2,106 k-points) and 2.4 min (2,368 k-points) on 4 vCPUs (Intel Xeon).", "Together these used 5.2 vCPU-hours.", "These runs were for 4 cuts of its faces together."]}}